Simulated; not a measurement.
{"material": "amorphous SiO₂/largely crystalline HfO₂ with an oxide layer of 75% Sc and 25% Al", "family": "dipole layers between amorphous silica and largely crystalline hafnia", "design": {"dopant": "Sc", "codopant": "Al", "share": 25}, "added_cations_1e14_per_cm2": {"Al": 1.81, "Sc": 5.44}, "method": "Learned potentials made this structure. NEP89 quenched the two films, and PET-MAD relaxed them, and then, with every mass set to 25 u, melted the middle of the stack at 5000 K, held it at 3200 K for 4.5 ps, cooled it to 1400 K in 9 ps and then to 100 K, and relaxed it. r²SCAN at 500 eV (PAW, Γ point, dipole correction) then relaxed it for up to 12 steps, towards 0.12 eV/Å. Atoms tagged 0 stayed where the potentials put them, and those tagged 2 moved as one body. The undoped stacks' and crystalline oxides' values were calculated beforehand in the DFT code, with the same PAW files. A threshold shift is the vacuum step of a blank, which is the same stack with a layer of HfO₂, less this stack's.", "check_against_measurements": "This method missed its check: for six elements, differences between mean shifts were 0.32 V off, where 0.25 was allowed and predicting no change gives 0.44. That supports a large change's direction, and not its size. The other quantities are unchecked. Measured with Al alone, in other stacks: +40 mV for each 10¹⁴/cm² (Suarez-Segovia et al., IEEE Electron Device Letters), and +0.12 V for 0.56 nm of its oxide (Zheng et al., IEEE Transactions on Electron Devices, 2022). Measured with Sc alone, in other stacks: −0.05 V for a whole film of its oxide, with fixed charge taken out (Adachi et al., ECS Transactions 11(4), 157, 2007).", "limits": "There is no silicon channel, gate metal or fixed charge, and the layer was put at the interface by hand. The potentials have no explicit long-range electrostatics. PET-MAD's energies favour large dipoles more than r²SCAN's do, so it probably exaggerates differences between layers. The slab's free faces can set its gap. The melt's height is fixed by an assumed volume for each oxide, which the added thickness mostly repeats.", "note": "This is one small glass. Its step scatters from glass to glass by 0.6 to 1.2 V, depending on the layer, so only the mean of many is a prediction. A state's shares are as the DFT code divides it among the atoms, and another division would give other shares.", "zero_of_the_shifts": "The blank only adds HfO₂ to HfO₂, which should shift nothing, yet its vacuum step lies 0.26 ± 0.05 V from that of the stack with no layer, for an unknown cause. So the zero of these shifts is unsure by about that much, and those from the blank were mostly more negative than the measured ones. This layer's mean shift is negative from the blank and positive from the stack with no layer, so the calculation doesn't show which way it moves a threshold.", "threshold_shift_of_all_cells_V": {"mean": -0.063, "standard_error": 0.067, "cells": 127, "mean_from_the_stack_with_no_layer": 0.198}, "r2SCAN": {"vacuum_step_hafnia_less_silica_eV": -1.191, "slab_gap_eV": 3.333, "highest_filled_state_shares": {"O": 0.91, "Si": 0.01, "Hf": 0.01, "Sc": 0.06, "Al": 0.02}, "lowest_empty_state_shares": {"O": 0.44, "Si": 0.0, "Hf": 0.49, "Sc": 0.06, "Al": 0.0}, "threshold_shift_V": -0.489, "largest_force_left_eV_per_angstrom": 0.114, "dopants": {"Al": {"effective_coordination_number": 4.74, "oxygen_bond_angstrom": 1.839, "share_of_its_oxygens_on_Si": 0.56, "share_of_its_oxygens_on_Hf": 0.56}, "Sc": {"effective_coordination_number": 4.76, "oxygen_bond_angstrom": 2.085, "share_of_its_oxygens_on_Si": 0.61, "share_of_its_oxygens_on_Hf": 0.43}}, "Si_O_Si_bridges": 38, "oxygens_on_one_Si": 20, "O_O_bonds": 0}, "structure_from_the_learned_potentials": {"cell_angstrom": [10.5, 10.5, 29.0], "elements": "O O Si O O Si O Si Si O O O Si O O O O O O O O O O Si O O O O O Si Si O Si Si O O O O Si O O O O Si Si O Si Si Si O O Si Si O Si O O O Si O O O Si O Si O O Si O O O Si O O Hf O O O Hf O Hf O O O O O O Hf O O Hf O O O O O Hf O Hf O Hf O Hf O Hf Hf O Hf Hf Hf O Hf O O Hf O O Hf O Hf O Hf O O O O O O O O Hf Hf O Hf O O O O Hf O Hf O O O O Sc O Sc O Sc Sc O Sc O O O Sc Al O Al O O O O", "tags": "10111001000001111011110001100110010111100010001010000010110100100001101012122121121112211211112112221122221222212121212211221221111211122221121211111111111111111111", "positions_angstrom": [[9.291, 7.478, 10.492], [4.267, 9.809, 8.933], [2.317, 1.033, 12.151], [7.716, 3.762, 14.236], [3.454, 5.033, 10.95], [1.011, 0.326, 6.886], [6.202, 9.382, 7.013], [9.817, 10.085, 15.592], [4.406, 6.244, 7.355], [1.91, 1.123, 5.784], [3.037, 5.492, 7.745], [6.726, 3.792, 5.325], [10.164, 8.204, 6.773], [5.583, 6.084, 12.18], [3.782, 0.662, 15.956], [2.431, 10.05, 12.773], [6.294, 1.251, 10.676], [7.624, 4.59, 7.743], [2.343, 8.935, 10.46], [7.014, 8.241, 11.725], [0.869, 1.642, 12.354], [2.881, 0.975, 10.511], [8.337, 10.475, 8.003], [10.288, 6.881, 9.315], [7.386, 8.302, 9.052], [1.049, 4.775, 11.974], [8.44, 10.195, 10.689], [5.408, 3.419, 7.607], [9.9, 5.67, 8.309], [5.756, 7.668, 12.576], [4.285, 5.1, 12.368], [10.489, 1.35, 7.591], [3.357, 1.663, 6.311], [2.757, 8.647, 12.033], [8.288, 2.269, 6.671], [7.93, 6.732, 18.473], [1.784, 3.887, 9.455], [0.477, 0.67, 20.097], [8.06, 8.576, 10.528], [9.252, 4.658, 5.821], [2.946, 2.609, 7.592], [0.332, 9.541, 6.16], [0.899, 9.535, 15.484], [2.288, 4.052, 7.92], [7.985, 3.82, 6.353], [8.599, 2.178, 9.307], [7.928, 1.28, 10.608], [4.647, 9.438, 7.392], [2.781, 10.139, 9.486], [0.233, 6.815, 6.138], [1.908, 10.267, 8.11], [6.268, 4.406, 8.596], [8.918, 1.454, 7.91], [4.84, 5.424, 5.989], [10.403, 3.441, 18.586], [10.433, 8.205, 8.387], [0.516, 6.75, 17.673], [6.268, 3.863, 10.116], [7.622, 9.087, 7.666], [1.2, 6.401, 9.962], [4.16, 0.255, 6.539], [5.475, 5.844, 8.563], [1.82, 5.036, 10.605], [4.175, 7.852, 7.145], [10.364, 5.351, 6.776], [8.543, 8.26, 6.614], [1.026, 4.237, 6.919], [0.808, 3.749, 15.776], [3.224, 5.417, 13.53], [4.233, 2.712, 5.395], [1.855, 7.521, 12.662], [5.255, 3.833, 6.01], [4.566, 4.276, 15.516], [6.74, 0.763, 23.615], [6.132, 2.59, 19.258], [6.743, 4.263, 23.625], [1.489, 0.761, 23.615], [8.397, 9.524, 19.158], [2.784, 9.504, 23.246], [5.96, 9.002, 17.486], [6.159, 6.025, 18.943], [9.51, 2.511, 21.856], [5.168, 3.714, 12.552], [8.609, 5.402, 12.522], [2.796, 0.284, 18.7], [9.181, 7.763, 23.667], [6.788, 6.01, 21.663], [5.835, 0.391, 16.395], [6.728, 3.953, 17.802], [6.785, 9.513, 21.658], [3.583, 5.77, 16.457], [6.931, 9.791, 15.283], [0.105, 6.358, 14.33], [5.651, 7.735, 19.926], [6.789, 2.519, 21.661], [3.122, 5.394, 18.334], [9.474, 7.952, 18.4], [1.537, 6.007, 21.663], [2.787, 2.507, 23.249], [6.741, 7.764, 23.616], [6.405, 9.567, 19.381], [0.381, 4.483, 19.765], [8.036, 9.51, 23.241], [4.257, 9.506, 21.856], [0.123, 0.761, 22.141], [8.037, 2.509, 23.245], [9.371, 0.254, 14.219], [8.037, 6.01, 23.248], [2.785, 6.005, 23.25], [0.122, 7.76, 22.142], [3.93, 7.757, 23.673], [0.881, 7.47, 15.814], [3.935, 4.255, 23.675], [9.109, 2.594, 18.999], [5.371, 7.757, 22.145], [0.169, 7.722, 20.032], [4.259, 6.007, 21.862], [1.655, 9.397, 19.615], [1.488, 7.757, 23.618], [0.126, 4.26, 22.146], [6.859, 1.0, 18.047], [6.915, 7.854, 15.882], [9.181, 0.757, 23.666], [9.508, 9.511, 21.85], [10.285, 3.746, 14.5], [3.929, 0.752, 23.668], [1.539, 2.517, 21.662], [9.972, 0.807, 16.673], [5.461, 0.706, 20.093], [4.197, 2.636, 18.838], [6.566, 4.229, 15.833], [5.376, 4.259, 22.149], [1.805, 2.427, 15.656], [2.59, 2.002, 19.684], [7.895, 5.986, 15.47], [4.262, 2.51, 21.862], [1.535, 9.508, 21.659], [9.185, 4.258, 23.669], [5.371, 0.757, 22.143], [5.595, 6.312, 16.944], [1.674, 6.199, 19.419], [1.492, 4.26, 23.623], [2.801, 7.503, 15.926], [9.509, 6.01, 21.859], [10.295, 3.977, 17.057], [1.872, 0.612, 16.666], [4.369, 8.39, 12.138], [4.818, 2.417, 10.991], [8.376, 2.222, 11.879], [7.301, 4.144, 12.16], [9.498, 0.675, 18.627], [9.146, 8.603, 16.232], [3.964, 2.411, 14.803], [0.419, 9.479, 18.089], [5.664, 4.422, 20.066], [2.779, 7.804, 19.57], [9.734, 1.997, 13.362], [1.497, 5.918, 13.212], [1.782, 5.044, 15.797], [9.023, 5.2, 14.213], [5.954, 7.65, 14.181], [5.898, 2.191, 15.486], [3.542, 1.9, 12.786], [1.253, 2.472, 18.361]]}, "structure_after_r2SCAN": {"cell_angstrom": [10.5, 10.5, 29.0], "elements": "O O Si O O Si O Si Si O O O Si O O O O O O O O O O Si O O O O O Si Si O Si Si O O O O Si O O O O Si Si O Si Si Si O O Si Si O Si O O O Si O O O Si O Si O O Si O O O Si O O Hf O O O Hf O Hf O O O O O O Hf O O Hf O O O O O Hf O Hf O Hf O Hf O Hf Hf O Hf Hf Hf O Hf O O Hf O O Hf O Hf O Hf O O O O O O O O Hf Hf O Hf O O O O Hf O Hf O O O O Sc O Sc O Sc Sc O Sc O O O Sc Al O Al O O O O", "tags": "10111001000001111011110001100110010111100010001010000010110100100001101012122121121112211211112112221122221222212121212211221221111211122221121211111111111111111111", "positions_angstrom": [[9.321, 7.512, 10.482], [4.267, 9.809, 8.933], [2.36, 1.151, 12.008], [8.103, 3.758, 13.915], [3.625, 5.021, 10.738], [1.011, 0.326, 6.886], [6.202, 9.382, 7.013], [10.052, 10.358, 15.194], [4.406, 6.244, 7.355], [1.91, 1.123, 5.784], [3.037, 5.492, 7.745], [6.726, 3.792, 5.325], [10.164, 8.204, 6.773], [5.861, 6.125, 11.805], [4.083, 0.802, 15.547], [2.677, 10.223, 12.697], [6.288, 1.179, 10.552], [7.624, 4.59, 7.743], [2.351, 8.955, 10.507], [7.116, 8.352, 11.764], [0.902, 1.7, 12.216], [2.885, 1.016, 10.385], [8.337, 10.475, 8.003], [10.288, 6.881, 9.315], [7.386, 8.302, 9.052], [1.386, 4.822, 12.012], [8.511, 10.212, 10.638], [5.408, 3.419, 7.607], [9.9, 5.67, 8.309], [5.84, 7.648, 12.457], [4.559, 5.173, 12.08], [10.489, 1.35, 7.591], [3.357, 1.663, 6.311], [2.878, 8.756, 12.064], [8.288, 2.269, 6.671], [8.352, 6.976, 17.88], [1.789, 3.892, 9.453], [1.004, 0.778, 19.643], [8.106, 8.612, 10.507], [9.252, 4.658, 5.821], [2.946, 2.609, 7.592], [0.332, 9.541, 6.16], [1.136, 9.913, 14.942], [2.288, 4.052, 7.92], [7.985, 3.82, 6.353], [8.599, 2.178, 9.307], [7.918, 1.25, 10.552], [4.647, 9.438, 7.392], [2.778, 10.127, 9.473], [0.233, 6.815, 6.138], [1.908, 10.267, 8.11], [6.268, 4.406, 8.596], [8.918, 1.454, 7.91], [4.84, 5.424, 5.989], [10.916, 3.566, 18.148], [10.433, 8.205, 8.387], [0.913, 7.041, 17.071], [6.309, 3.825, 10.074], [7.622, 9.087, 7.666], [1.216, 6.406, 9.967], [4.16, 0.255, 6.539], [5.475, 5.844, 8.563], [1.95, 5.068, 10.554], [4.175, 7.852, 7.145], [10.364, 5.351, 6.776], [8.543, 8.26, 6.614], [1.026, 4.237, 6.919], [1.217, 3.96, 15.332], [3.666, 5.789, 13.237], [4.233, 2.712, 5.395], [1.991, 7.731, 12.938], [5.255, 3.833, 6.01], [4.942, 4.406, 15.133], [7.275, 0.875, 23.131], [6.55, 2.705, 18.764], [7.278, 4.374, 23.14], [2.023, 0.873, 23.131], [8.875, 9.754, 18.679], [3.319, 9.615, 22.762], [6.341, 9.131, 17.073], [6.661, 6.165, 18.541], [10.045, 2.622, 21.372], [5.329, 3.76, 12.437], [8.879, 5.367, 12.154], [3.312, 0.41, 18.289], [9.716, 7.874, 23.183], [7.323, 6.121, 21.179], [6.099, 0.445, 15.903], [7.214, 4.077, 17.374], [7.32, 9.624, 21.174], [4.018, 6.097, 15.773], [6.996, 9.722, 14.711], [0.2, 6.513, 14.074], [6.161, 7.873, 19.481], [7.324, 2.631, 21.177], [3.314, 5.508, 17.515], [9.916, 8.171, 17.876], [2.072, 6.119, 21.179], [3.322, 2.618, 22.765], [7.276, 7.876, 23.132], [6.89, 9.73, 18.91], [0.966, 4.55, 19.336], [8.571, 9.621, 22.757], [4.792, 9.617, 21.372], [0.658, 0.872, 21.657], [8.572, 2.62, 22.761], [9.353, 0.45, 13.914], [8.572, 6.121, 22.764], [3.32, 6.116, 22.766], [0.657, 7.871, 21.658], [4.465, 7.868, 23.189], [1.204, 7.886, 15.176], [4.47, 4.367, 23.191], [9.584, 2.783, 18.535], [5.906, 7.869, 21.661], [0.623, 7.881, 19.503], [4.794, 6.119, 21.378], [2.166, 9.499, 19.125], [2.023, 7.868, 23.134], [0.66, 4.372, 21.662], [7.173, 1.118, 17.513], [7.186, 7.91, 15.547], [9.716, 0.869, 23.182], [10.043, 9.623, 21.366], [10.544, 3.881, 14.226], [4.464, 0.863, 23.184], [2.074, 2.628, 21.178], [10.281, 1.086, 16.242], [5.938, 0.839, 19.625], [4.611, 2.799, 18.366], [6.912, 4.27, 15.443], [5.911, 4.371, 21.665], [2.207, 2.654, 15.26], [3.038, 2.123, 19.225], [8.102, 6.054, 15.036], [4.796, 2.621, 21.378], [2.07, 9.62, 21.175], [9.719, 4.37, 23.185], [5.905, 0.869, 21.659], [5.899, 6.475, 16.659], [2.05, 6.344, 18.744], [2.027, 4.371, 23.139], [3.105, 7.825, 15.492], [10.044, 6.122, 21.375], [10.92, 4.3, 16.717], [2.191, 0.812, 16.268], [4.457, 8.376, 12.019], [4.868, 2.418, 10.858], [8.329, 2.244, 11.767], [7.474, 4.192, 11.91], [10.029, 0.865, 18.216], [9.469, 8.869, 15.827], [4.284, 2.596, 14.433], [0.932, 9.736, 17.567], [6.122, 4.537, 19.594], [3.229, 7.868, 19.003], [9.736, 2.226, 13.192], [1.823, 5.939, 13.256], [2.156, 5.251, 14.999], [9.324, 5.331, 13.854], [5.909, 7.43, 14.064], [6.224, 2.268, 15.055], [3.583, 2.096, 12.52], [1.651, 2.464, 17.869]]}, "run_times": ["melt and quench of 2 cells with the learned potential PET-MAD, 64 runs (164 atoms): 2,057 to 5,938 s each on 4 vCPUs (AMD EPYC, Intel Xeon).", "r²SCAN relaxation, 128 runs (164 atoms): 103 to 852 s each on 16 vCPUs (AMD EPYC, Intel Xeon).", "HSE06 single point, 4 runs (164 atoms): 403 to 654 s each on 16 vCPUs (AMD EPYC)."]}